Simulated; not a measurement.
{"formula": "Na2BiNpO6", "space_group": "P2_1/c", "property": "Mössbauer parameters", "of": {"nucleus": "237Np"}, "method": {"name": "r²SCAN", "program": "dft", "known_error": "In our tests its isomer shifts missed 6 measured ones by 6 mm/s on average, of a range of 92."}, "notes": ["The parameters are for atoms at rest. They are calculated with harder PAW data than usual. Velocities are for the γ ray of 59.54 keV. The coupling is eQVzz, for the ground level's tabulated quadrupole moment Q of +3886 mb (Stone, IAEA, INDC(NDS)-0833, 2021).", "The isomer shift is against NpAl₂, from the density at the nucleus by a straight line that is fitted to the measured shifts of 6 sites. So few sites, of which only one is in a metal, make the known error itself unsure. The one of Np(VI) was missed by 16 mm/s when it was left out of the fit. We haven't compared this nucleus's calculated couplings with measured ones.", "Spin–orbit coupling is left out, which can move the gradients at and beside Bi and Np. In our tests it moved some heavy elements' by next to nothing, and Bi's in Bi₂Se₃ by over half.", "The remaining notes are on the crystal's structure and ground state.", "Where empty 5f levels set the gap, that in r²SCAN can be far narrower than a hybrid functional's, and we haven't tested it against measurement.", "With spin–orbit coupling a gap in r²SCAN is usually too narrow, so it needn't be nearer the real one than the gap without."], "values": {"sites": {"Np": {"isomer_shift_mm_per_s": -80, "quadrupole_coupling_mm_per_s": null}}}, "structure": {"cell": {"a": 5.747, "b": 5.928, "c": 10.061, "beta": 124.75}, "sites": [["Na", "4e", 0.2384, 0.0449, 0.7472], ["Bi", "2a", 0, 0, 0], ["Np", "2d", 0.5, 0, 0.5], ["O", "4e", 0.1583, 0.1775, 0.4471], ["O", "4e", 0.2666, 0.7154, 0.4372], ["O", "4e", 0.379, 0.0481, 0.2693]], "relaxed_in": "r²SCAN", "starting_structure": "a calculated one from the Alexandria database"}, "ground_state": {"method": "r²SCAN", "program": "dft", "energy_above_hull_meV_per_atom": 59, "magnetic_order": "none"}, "notes_on_the_results": {"notes": ["At Np the calculation gives a quadrupole coupling eQVzz of +18.62 mm/s, from Vzz = +9.51 at 58° to its shortest bond (to O) and η = 0.81, with Vzz in 10²¹ V/m².", "No quadrupole coupling is given as a value, since the f shell may be partly filled, and this calculation can't be relied on for which of its orbitals are filled."]}, "run_times": {"this_property": ["r²SCAN single point with electric field gradients (20 atoms, 150 k-points, 800 eV cutoff): 40 s on 16 vCPUs (Intel Xeon)."]}}